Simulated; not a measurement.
{"formula": "C8H8N2O2", "space_group": "P-1", "property": "spin–orbit splittings at the band edges", "method": {"name": "r²SCAN with spin–orbit coupling", "program": "dft", "known_error": "In our tests on 11 semiconductors with no atom heavier than tellurium, r²SCAN's split-off energies were typically 5% under the measured ones (in Carrier and Wei, arXiv:cond-mat/0403409), while its gaps are usually too narrow, and its spin splittings have had only one test against measurement (Sakano et al., arXiv:1205.3005)."}, "notes": ["The bands, and so the gap, were made self-consistent with spin–orbit coupling, with no atom moved.", "The crystal has an inversion, which with time reversal keeps every level twofold, so no band's spins are split.", "Coordinates of k are in the reciprocal axes of the conventional cell.", "The remaining notes are on the crystal's structure and ground state.", "In a crystal of molecules, the gap in r²SCAN+rVV10 was typically 35 to 45% narrower than by G₀W₀ in our tests."], "structure": {"cell": {"a": 5.677, "b": 8.127, "c": 8.826, "alpha": 117.16, "beta": 105.72, "gamma": 88.99}, "sites": [["C", "2i", 0.0307, 0.2037, 0.4658], ["C", "2i", 0.0796, 0.5467, 0.2922], ["C", "2i", 0.1322, 0.6682, 0.4722], ["C", "2i", 0.1361, 0.4463, 0.8254], ["C", "2i", 0.2467, 0.1942, 0.5811], ["C", "2i", 0.2961, 0.3179, 0.7622], ["C", "2i", 0.313, 0.8543, 0.7878], ["C", "2i", 0.3491, 0.6866, 0.6235], ["H", "2i", 0.1764, 0.5414, 0.9665], ["H", "2i", 0.2031, 0.4464, 0.2417], ["H", "2i", 0.3097, 0.8229, 0.8949], ["H", "2i", 0.3511, 0.5605, 0.6387], ["H", "2i", 0.3714, 0.0949, 0.5333], ["H", "2i", 0.4508, 0.9734, 0.8401], ["H", "2i", 0.4623, 0.3108, 0.8536], ["H", "2i", 0.4764, 0.2895, 0.3976], ["O", "2i", 0.1206, 0.1401, 0.984], ["O", "2i", 0.2213, 0.9126, 0.2294], ["N", "2i", 0.0152, 0.9493, 0.1705], ["N", "2i", 0.0692, 0.9015, 0.72]], "relaxed_in": "r²SCAN+rVV10", "starting_structure": "a measured one from the Crystallography Open Database"}, "values": {"r²SCAN_gap_without_the_coupling_eV": 3.09, "r²SCAN_gap_with_the_coupling_eV": 3.09, "valence_top_at": "near k = (0.46, 0.4, −0.25)", "conduction_bottom_at": "zone-boundary point k = (0.5, 0, 0)", "valence_spin_splitting_meV": 0, "valence_spin_splitting_coefficient_α_eV_Å": 0, "conduction_spin_splitting_meV": 0, "conduction_spin_splitting_coefficient_α_eV_Å": 0}, "ground_state": {"method": "r²SCAN+rVV10", "program": "dft", "energy_above_hull_meV_per_atom": 374, "magnetic_order": "none"}, "notes_on_the_results": {"notes": ["Without the coupling, neither edge is a threefold level that lies clear of the other bands, so no split-off energy is given."]}, "run_times": {"this_property": ["r²SCAN single point, 2 runs (40 atoms): 8 s (36 k-points) and 30 s (140 k-points) on 16 vCPUs (Intel Xeon).", "r²SCAN single point with band energies, 2 runs (40 atoms, 36 k-points): 9 s (bands at 37 k-points) and 15 s (bands at 141 k-points) on 16 vCPUs (Intel Xeon).", "r²SCAN+SOC single point with band energies (40 atoms, 36 k-points, with a search for the band edges over many further k-points): 22 s on 16 vCPUs (Intel Xeon).", "Together these used 22 vCPU-minutes."]}}